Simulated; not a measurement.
{"series": "WO2I2* → WO2I* + I*, on the clean faces of conductors", "what_changes": "the face", "about": "These values are gathered from the members' own records, and the series may have further members that aren't given here. A pair of members is compared in the methods that have both. The methods disagree on it if two put it in opposite orders, each by more than any stated margin, and it's otherwise too close to tell if one is within that margin. Signs are counted likewise. A percentage is null where the mean size is within the margin. Agreement between methods doesn't show that they're right.", "quantities": [{"quantity": "the reaction's energy, in eV", "methods_and_checks": ["Plane-wave PAW DFT. rev-vdW-DF2 made the structures and vibrations, from starts that learned potentials proposed, and r²SCAN+rVV10, optB88-vdW and RPBE are single points on those structures. optB88-vdW is close kin to rev-vdW-DF2, so their agreement shows little, and RPBE has no dispersion, so it binds large fragments too weakly. A star marks what is adsorbed. Each fragment is alone in its cell on a clean face, where a film that grows is crowded and rough. Energies are electronic, with no zero-point energy unless they say so. Against 9 binding energies of H, O and small molecules on Ru, Rh and Ir, derived from measurements, the mean absolute error was 0.33 eV (29% of the mean size) in rev-vdW-DF2, 0.49 (43%) in r²SCAN+rVV10, 0.33 (29%) in optB88-vdW and 0.29 (25%) in RPBE. In rev-vdW-DF2, all of them were too strong. RPBE's error is mostly that of NH₃ and two alkanes, which it binds too weakly or not at all. In rev-vdW-DF2, 7 differences between them of over 0.2 eV (0.61 on average) were 25% off, and 100% had the right sign. So rev-vdW-DF2 missed our pass mark (0.2 eV and 25%, with differences under 50% off and 85% right in sign). Trends between faces are barely tested. No measured case had a halogen, a precursor or a large ligand, or was on Mo or a compound. In all 26 whole reactions that were checked against tabulated enthalpies (of metal halides, carbonyls and RuO₄), all four methods put the way from the gaseous precursor to the film too far uphill, by a mean 1.6 to 1.9 eV a molecule (47% to 57% of the mean size). Their spread doesn't show this error, and how it's shared among the steps is unknown."], "members": [{"member": "W(110)", "rev-vdW-DF2": -0.01, "r²SCAN+rVV10": -0.05, "optB88-vdW": 0.01, "RPBE": 0.01}, {"member": "tetragonal WSi₂(112)", "note": "WO2I2* moves an atom of the slab by 1.31 Å, so it doesn't simply lie on the face as that was cut.", "rev-vdW-DF2": -0.98, "r²SCAN+rVV10": -1.2, "optB88-vdW": -0.86, "RPBE": -1.21}], "agreement": {"margin": 0.05, "all methods but RPBE": {"on_each_member's_sign": {"agree": 1, "disagree": 0, "too_close_to_tell": 1}, "on_each_pair's_order": {"agree": 1, "disagree": 0}}, "all methods": {"on_each_member's_sign": {"agree": 1, "disagree": 0, "too_close_to_tell": 1}, "on_each_pair's_order": {"agree": 1, "disagree": 0}}, "r²SCAN+rVV10 against rev-vdW-DF2": {"on_each_member's_sign": {"agree": 1, "disagree": 0, "too_close_to_tell": 1}, "on_each_pair's_order": {"agree": 1, "disagree": 0}, "mean_difference": -0.13, "mean_absolute_difference_as_percent_of_the_mean_size": 26.3, "mean_absolute_difference_in_changes_between_members_as_percent_of_their_mean_size": 18.6}, "optB88-vdW against rev-vdW-DF2": {"on_each_member's_sign": {"agree": 1, "disagree": 0, "too_close_to_tell": 1}, "on_each_pair's_order": {"agree": 1, "disagree": 0}, "mean_difference": 0.07, "mean_absolute_difference_as_percent_of_the_mean_size": 14.1, "mean_absolute_difference_in_changes_between_members_as_percent_of_their_mean_size": 10.3}, "RPBE against rev-vdW-DF2": {"on_each_member's_sign": {"agree": 1, "disagree": 0, "too_close_to_tell": 1}, "on_each_pair's_order": {"agree": 1, "disagree": 0}, "mean_difference": -0.105, "mean_absolute_difference_as_percent_of_the_mean_size": 25.3, "mean_absolute_difference_in_changes_between_members_as_percent_of_their_mean_size": 25.8}}}, {"quantity": "the barrier, as the rise from the reactants to the highest of them, the top and the products, in eV", "methods_and_checks": ["Plane-wave PAW DFT. rev-vdW-DF2 made the structures and vibrations, from starts that learned potentials proposed, and r²SCAN+rVV10, optB88-vdW and RPBE are single points on those structures. optB88-vdW is close kin to rev-vdW-DF2, so their agreement shows little, and RPBE has no dispersion, so it binds large fragments too weakly. A star marks what is adsorbed. Each fragment is alone in its cell on a clean face, where a film that grows is crowded and rough. Energies are electronic, with no zero-point energy unless they say so. Against 15 barriers of small molecules on Ru, Rh, Ir and NiAl, derived from measurements (three are those of functionals that match molecular beams, one of them RPBE), the mean absolute error was 0.41 eV (46% of the mean size) in rev-vdW-DF2, 0.50 (55%) in r²SCAN+rVV10, 0.35 (39%) in optB88-vdW and 0.16 (18%) in RPBE. On average rev-vdW-DF2 put the 7 from the gas 0.56 eV (77%) too low, the 5 splittings on the surface 0.29 eV (31%) too low and the 3 recombinations 0.28 eV (22%) too high. In rev-vdW-DF2, 29 differences between them of over 0.2 eV (0.87 on average) were 58% off, and 86% had the right sign. So rev-vdW-DF2 missed our pass mark (0.2 eV and 25%, with differences under 50% off and 85% right in sign). RPBE met it. Trends between faces are barely tested. No measured case had a halogen, a precursor or a large ligand, or was on Mo or a silicide. In all 26 whole reactions that were checked against tabulated enthalpies (of metal halides, carbonyls and RuO₄), all four methods put the way from the gaseous precursor to the film too far uphill, by a mean 1.6 to 1.9 eV a molecule (47% to 57% of the mean size). Their spread doesn't show this error, and how it's shared among the steps is unknown."], "members": [{"member": "W(110)", "rev-vdW-DF2": 0.18, "r²SCAN+rVV10": 0.18, "optB88-vdW": 0.19, "RPBE": 0.21}, {"member": "tetragonal WSi₂(112)", "note": "The saddle's mode hardly changes the reacting W–I distance, so it's mainly another motion, such as a turn, a slide or an approach to the slab. WO2I2* moves an atom of the slab by 1.31 Å, so it doesn't simply lie on the face as that was cut.", "rev-vdW-DF2": 0.14, "r²SCAN+rVV10": 0.0, "optB88-vdW": 0.27, "RPBE": 0.29}], "agreement": {"margin": 0.05, "all methods but RPBE": {"on_each_member's_sign": {"agree": 1, "disagree": 0, "too_close_to_tell": 1}, "on_each_pair's_order": {"agree": 0, "disagree": 1}}, "all methods": {"on_each_member's_sign": {"agree": 1, "disagree": 0, "too_close_to_tell": 1}, "on_each_pair's_order": {"agree": 0, "disagree": 1}}, "r²SCAN+rVV10 against rev-vdW-DF2": {"on_each_member's_sign": {"agree": 1, "disagree": 0, "too_close_to_tell": 1}, "on_each_pair's_order": {"agree": 0, "disagree": 0, "too_close_to_tell": 1}, "mean_difference": -0.07, "mean_absolute_difference_as_percent_of_the_mean_size": 43.8, "mean_absolute_difference_in_changes_between_members_as_percent_of_their_mean_size": null}, "optB88-vdW against rev-vdW-DF2": {"on_each_member's_sign": {"agree": 2, "disagree": 0}, "on_each_pair's_order": {"agree": 0, "disagree": 0, "too_close_to_tell": 1}, "mean_difference": 0.07, "mean_absolute_difference_as_percent_of_the_mean_size": 43.8, "mean_absolute_difference_in_changes_between_members_as_percent_of_their_mean_size": null}, "RPBE against rev-vdW-DF2": {"on_each_member's_sign": {"agree": 2, "disagree": 0}, "on_each_pair's_order": {"agree": 0, "disagree": 0, "too_close_to_tell": 1}, "mean_difference": 0.09, "mean_absolute_difference_as_percent_of_the_mean_size": 56.2, "mean_absolute_difference_in_changes_between_members_as_percent_of_their_mean_size": null}}}]}